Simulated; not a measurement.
{"step": "Hf(cyclo[CCHCHCHCH])Cp(NH)Cl* → Hf(cyclo[CCHCHCHCH])Cp(NH)* + Cl*", "abbreviations": {"Cp": "cyclopentadienyl, C5H5"}, "face": "HfN(100)", "about": "Part of a network of reactions for the thermal atomic layer deposition of HfN on itself. The slab was cut from the crystal at rev-vdW-DF2's lattice (a = 4.529 Å), and is 6.9 Å thick, with its lowest 50% of atoms held and Hf and N outermost. In rev-vdW-DF2 it had the lowest surface energy of 6 endings with the film's own formula, of 6 low-index faces that aren't polar, each in its smallest cell. In rev-vdW-DF2's tests of this slab with Cl, CO and an adatom, a finer k-mesh than the energies' moved an energy of adsorption by up to 0.02 eV (1.1%), a wider cell (where the site was the same) by 0.01 eV (0.6%), and more held layers by 0.07 eV (3.0%), where the percentages are of those energies' mean size. Its low work function can bring the program's warning of density in the vacuum, but 7.5 Å more vacuum moved the energies of NH₃, NH₂ and Br by at most 0.001 eV (0.1% of their binding). Vibrations are taken on a rigid slab, so by the reduced mass the stretch of a bond to one of its N, other than H's, can be a quarter or more too low.", "method": "Plane-wave PAW DFT in our DFT code. rev-vdW-DF2 made the structures and vibrations, from starts that learned potentials proposed, and r²SCAN+rVV10, optB88-vdW and RPBE are single points on those structures. optB88-vdW is close kin to rev-vdW-DF2, so their agreement shows little, and RPBE has no dispersion, so it binds large fragments too weakly. A star marks what is adsorbed. Each fragment is alone in its cell on a clean face, where a film that grows is crowded and rough. Energies are electronic, with no zero-point energy unless they say so. The slab is Hf60N60, with its lowest 60 atoms held, in a cell of 1.54 nm² by 27.5 Å, with a dipole correction. Its k-mesh is 2×2 shifted for structures and 3×3 shifted for energies, which are extrapolated from a Gaussian smearing of 0.2 eV. Each energy had a search for lower electronic states. rev-vdW-DF2's also tested for a magnet, and the other methods have spin only where it found one. Wavenumbers are with the slab held still, so by the reduced mass the stretch of a bond to one of its atoms is too low, by up to about half where that atom is much the lighter. Reactants and products are each at their lowest found, and apart, from runs that aren't among those timed here. Atoms count as bonded within 1.22 times the sum of their covalent radii plus 0.1 Å, and hollows of different stacking aren't told apart.", "search": "The learned potential PET-MAD began 18 scans and 40 guesses with the bonds half made, and refined the lowest, which it also tried at 24 other places. Another learned potential climbed from 32 copies of the lowest tops. DFT tried 3 of the lowest paths, and a lower one may exist. Moves between sites and conformers are taken to be faster than the step. One calculator jumped between all these structures, which is the likely cause of any warning on its trajectory's energy.", "known_errors": ["Against 15 barriers of small molecules on Ru, Rh, Ir and NiAl, derived from measurements (three are those of functionals that match molecular beams, one of them RPBE), the mean absolute error was 0.41 eV (46% of the mean size) in rev-vdW-DF2, 0.50 (55%) in r²SCAN+rVV10, 0.35 (39%) in optB88-vdW and 0.16 (18%) in RPBE. On average rev-vdW-DF2 put the 7 from the gas 0.56 eV (77%) too low, the 5 splittings on the surface 0.29 eV (31%) too low and the 3 recombinations 0.28 eV (22%) too high. In rev-vdW-DF2, 29 differences between them of over 0.2 eV (0.87 on average) were 58% off, and 86% had the right sign. So rev-vdW-DF2 missed our pass mark (0.2 eV and 25%, with differences under 50% off and 85% right in sign). RPBE met it. Trends between faces are barely tested. No measured case had a halogen, a precursor or a large ligand, or was on Mo or a silicide.", "In all 26 whole reactions that were checked against tabulated enthalpies (of metal halides, carbonyls and RuO₄), all four methods put the way from the gaseous precursor to the film too far uphill, by a mean 1.6 to 1.9 eV a molecule (47% to 57% of the mean size). Their spread doesn't show this error, and how it's shared among the steps is unknown.", "A random 162 steps were searched again on PET-MAD alone, about three times as hard and from another seed. In rev-vdW-DF2 its top was over 0.1 eV lower (about 14% of a typical barrier) in 24, and that much higher in 11. Only 10 of the lower ones were converged saddles that lead to the products, and those were at most 0.5 eV lower.", "As a test of the program alone, VASP made r²SCAN+rVV10 single points on the same structures for 1099 steps of smaller fragments without spin. Its barriers differed from our DFT code's by a mean 0.004 eV (0.6% of their mean size), and by at most 0.03."], "outcome": "The top is a saddle that was converged on DFT's forces, with a negative curvature along its mode. DFT relaxations from its two sides gave the structures before and after it. Those could stop at 0.05 eV/Å, so either may be a shelf and no true minimum.", "top_above_the_reactants_eV": {"optB88-vdW": 0.96, "RPBE": 0.9}, "reaction_energy_eV": {"rev-vdW-DF2": -0.43, "r²SCAN+rVV10": -0.52, "optB88-vdW": -0.43, "RPBE": -0.34, "range": "0.18 eV, 42% of their mean size (0.09 eV without RPBE)", "signs": "agree"}, "rates": {"about": "By transition-state theory, at kT/h over the highest in free energy of the top and the two sides, with no tunnelling, diffusion or count of equivalent paths. Where two fragments meet, a constant is per site, and is to be multiplied by both coverages. The adsorbate's atoms vibrate harmonically on a rigid slab, with imaginary modes and those under 50 cm⁻¹ raised to that, which understates the entropy of what is loosely bound.", "°C": [200, 300, 400], "forward": {"rev-vdW-DF2_zero_point_change_to_the_top_eV": 0.03, "rev-vdW-DF2_prefactor_over_the_top_at_300_°C_per_s": "9.7e+11", "log10_rate_constant_per_s": {"rev-vdW-DF2": [1.7, 3.5, 4.7], "r²SCAN+rVV10": [1.7, 3.5, 4.7], "optB88-vdW": [1.5, 3.3, 4.6], "RPBE": [2.2, 3.9, 5.1], "range": [0.7, 0.6, 0.5], "range_without_RPBE": [0.2, 0.2, 0.1]}}, "backward": {"rev-vdW-DF2_zero_point_change_to_the_top_eV": 0.08, "rev-vdW-DF2_prefactor_over_the_top_at_300_°C_per_s": "7.6e+11", "log10_rate_constant_per_s": {"rev-vdW-DF2": [-3.5, -0.9, 1.0], "r²SCAN+rVV10": [-4.5, -1.7, 0.3], "optB88-vdW": [-3.7, -1.0, 0.9], "RPBE": [-2.1, 0.3, 2.0], "range": [2.4, 2.0, 1.7], "range_without_RPBE": [1.0, 0.8, 0.7]}}}, "in_rev-vdW-DF2": {"apart": {"Hf(cyclo[CCHCHCHCH])Cp(NH)Cl*": "Hf to 2 Hf; C to 1 Hf (×2); Cl to 1 Hf; N to 1 Hf", "Hf(cyclo[CCHCHCHCH])Cp(NH)*": "Hf to 4 Hf and 1 N; C to 1 Hf; N to 1 Hf", "Cl*": "Cl to 1 Hf"}, "along_the_path": {"before": {"eV_against_the_top_on_the_structures_mesh": -0.5, "parting_Hf1–Cl21_Å": 2.6, "bonded": "C to 1 Hf; Cl to 1 Hf; N to 1 Hf"}, "top": {"eV_against_the_top_on_the_structures_mesh": 0.0, "parting_Hf1–Cl21_Å": 2.96, "bonded": "Hf to 2 Hf and 1 N; C to 1 Hf; Cl to 1 Hf; N to 1 Hf"}, "after": {"eV_against_the_top_on_the_structures_mesh": -0.82, "parting_Hf1–Cl21_Å": 5.38, "bonded": "Hf to 4 Hf and 1 N; C to 1 Hf (×2); H to 1 Hf; Cl to 1 Hf; N to 1 Hf"}}, "at_the_top": {"bonds_to_the_slab_Å": {"Hf1–N(s)": [2.69], "Hf1–Hf(s)": [3.39, 3.58], "C12–Hf(s)": [2.29], "Cl21–Hf(s)": [2.52], "N22–Hf(s)": [2.03]}, "own_bonds_Å": {"Hf1–C2": 2.55, "Hf1–C4": 2.56, "C2–C4": 1.41, "Hf1–C6": 2.59, "C4–C6": 1.42, "Hf1–C8": 2.64, "C6–C8": 1.42, "Hf1–C10": 2.6, "C2–C10": 1.43, "C8–C10": 1.41, "Hf1–C12": 2.41, "Hf1–C13": 2.45, "C12–C13": 1.44, "Hf1–C15": 2.53, "C13–C15": 1.42, "Hf1–C17": 2.6, "C15–C17": 1.43, "Hf1–C19": 2.53, "C12–C19": 1.45, "C17–C19": 1.41, "Hf1–Cl21": 2.96, "Hf1–N22": 2.06}, "bader_charge_e": -1.31, "bader_charges_e": {"Hf1": 2.14, "C2": -0.15, "C4": -0.14, "C6": -0.13, "C8": -0.12, "C10": -0.18, "C12": -0.58, "C13": -0.14, "C15": -0.18, "C17": -0.15, "C19": -0.15, "Cl21": -0.73, "N22": -1.42}, "work_function_eV": {"clean": 2.87, "with_it": 2.98}, "d_band_centre_of_the_bonded_atoms_when_clean_eV": 1.44, "largest_move_of_a_slab_atom_Å": 0.26, "wavenumbers_cm-1": "24i 43 51 60 72 88 109 128 148 171 187 195 213 230 253 257 277 298 337 364 491 586 592 598 615 650 700 760 782 792 803 808 831 834 842 847 865 875 887 894 1003 1013 1015 1030 1049 1054 1058 1124 1129 1155 1247 1271 1349 1357 1363 1398 1404 1427 1434 3090 3104 3109 3117 3127 3135 3144 3150 3170 3427", "structure_Å": "Hf1 0.00 0.00 2.89; C2 -0.81 1.78 4.52; H3 -0.10 2.53 4.83; C4 -1.04 0.54 5.17; H5 -0.53 0.18 6.06; C6 -2.05 -0.15 4.46; H7 -2.43 -1.14 4.69; C8 -2.49 0.68 3.40; H9 -3.24 0.42 2.66; C10 -1.72 1.87 3.42; H11 -1.81 2.72 2.75; C12 2.12 -1.01 2.35; C13 1.43 -1.97 3.17; H14 0.98 -2.88 2.80; C15 1.29 -1.48 4.49; H16 0.79 -1.98 5.32; C17 1.97 -0.22 4.55; H18 2.07 0.41 5.43; C19 2.50 0.03 3.28; H20 3.05 0.93 3.00; Cl21 1.21 2.67 2.46; N22 -1.10 -1.57 2.15; H23 -1.71 -2.16 2.73; Hf(s) 2.05 -0.85 0.07; Hf(s) -1.12 -1.62 0.12; N(s) 0.05 0.35 0.22; Hf(s) 1.24 2.31 -0.03"}}, "notes": ["Whatever has over nine atoms other than H is in a wider cell than the rest. Each energy is taken against its own cell's clean slab."], "run_times": ["a search for a fragment's poses with the learned potential PET-MAD (143 atoms): 2,240 s on 16 vCPUs (Intel Xeon).", "a search for a step's saddles with the learned potential PET-MAD (143 atoms): 3,753 s on 16 vCPUs (Intel Xeon).", "rev-vdW-DF2 search for a saddle and its ends in our DFT code, with the learned potential PET-MAD choosing the steps, 2 runs (143 atoms): 1,812 to 27,836 s each on 16 vCPUs (AMD EPYC).", "rev-vdW-DF2 relaxation of a slab in our DFT code (120 atoms): 125 s on 16 vCPUs (AMD EPYC).", "a run of our DFT code that needed more memory, 2 runs (120 to 143 atoms): 345 to 429 s each on 16 vCPUs (AMD EPYC, Intel Xeon).", "rev-vdW-DF2 single point on a slab in our DFT code, with a search for lower electronic states, 2 runs (120 to 143 atoms): 649 to 1,102 s each on 32 vCPUs (AMD EPYC, Intel Xeon).", "r²SCAN+rVV10 single point on a slab in our DFT code, with a search for lower electronic states, 2 runs (120 to 143 atoms): 641 to 994 s each on 16 vCPUs (AMD EPYC, Intel Xeon).", "optB88-vdW single point on a slab in our DFT code, with a search for lower electronic states, 2 runs (120 to 143 atoms): 304 to 323 s each on 16 vCPUs (Intel Xeon).", "RPBE single point on a slab in our DFT code, with a search for lower electronic states, 2 runs (120 to 143 atoms): 197 to 226 s each on 16 vCPUs (Intel Xeon).", "rev-vdW-DF2 single point on a slab in our DFT code, with a search for lower electronic states (120 atoms): 122 s on 16 vCPUs (AMD EPYC).", "searches for saddles and their ends with a learned potential, and not DFT (143 atoms): 32 s on one shared H100.", "rev-vdW-DF2 force constants of an adsorbate by finite differences in our DFT code, 4 runs (143 atoms): 1,675 to 5,725 s each on 16 vCPUs (AMD EPYC, Intel Xeon)."]}